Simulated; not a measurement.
{"title": "A matched pair for the selective deposition of Ru: Ru(tmm)(CO)₃, with SiMe₃(NMe₂) as the inhibitor, on oxidised W and on SiO₂", "precursor": "Ru(tmm)(CO)₃ [tricarbonyl(trimethylenemethane)ruthenium]", "inhibitor": "SiMe₃(NMe₂) [(dimethylamino)trimethylsilane]", "co-reactant": "H₂ [hydrogen]", "series": ["Selective deposition: Ru(tmm)(CO)₃ [tricarbonyl(trimethylenemethane)ruthenium], after SiMe₃(NMe₂) [(dimethylamino)trimethylsilane], on two surfaces. The first is each member in turn, and the second is amorphous SiO₂ with 4.1 OH per nm²", "Selective deposition: Ru(tmm)(CO)₃ [tricarbonyl(trimethylenemethane)ruthenium], after each inhibitor, on two surfaces. The first is amorphous WO₃ with 4.1 OH per nm² (a model of tungsten's native oxide), and the second is amorphous SiO₂ with 4.1 OH per nm²"], "method": "Plane-wave PAW DFT, on periodic slabs. Learned potentials quenched any glass and proposed the poses and paths, and r²SCAN+rVV10 refined the lowest, so it gives the structures, bond lengths and charges. The other functionals' energies are single points on those structures, with hybrids only where the slab has a gap. A lower pose or path may exist, and only a few sorts of first reaction were searched. On a layer those were up to three sorts at what is left of the surface, and one attack on the inhibitor.", "known_errors": "Such calculations failed our test of whether they predict a measured selectivity. A kinetic rule, which we fixed beforehand, turned their energies into a call of growth on one surface, on the other, or with no selectivity. It was right for 22 of 50 published cases (44%), where always saying “no selectivity” is right for 25. Of the 25 selective cases it got 6 and had 3 backwards, and it called 9 of the other 25 selective. Where all the functionals agreed it was right for 19 of 38. On 24 further cases it got 11, as does that same guess. This tests the slabs, the energies and that rule together, and says nothing of any one energy's accuracy. The simpler comparisons of rates that are given here weren't tested themselves, and neither they nor the methods' agreement should be read as a forecast of whether or where a film grows. Each surface is one small, ideal patch, which is taken to stay as it is. A rate is that of the most reactive site that was found, however scarce, so a face with few such sites can seem as reactive as one with many. Steps, grain boundaries, dirt, later reactions, the precursor's decomposition in the gas and the growth of nuclei are left out, so a ratio of first steps' rates isn't a film's selectivity. This method's transition states missed our check against measurements: r²SCAN+rVV10 put 18 of 19, mostly of small molecules on silicon and metals, lower against the gas than experiments do, and was off by 0.38 eV on average (76% of their mean size, or 3.7 decades in a rate at 250 °C), and rev-vdW-DF2 by 0.30 eV (59%). A second check judged r²SCAN+rVV10's mean errors by pass marks that we fixed beforehand. Its measurements are mostly of small molecules, and its desorptions mostly of weakly bound ones, near 200 K. The 55 free-energy barriers to desorption from metals were 22% off, mostly too high, which passes, but is no better than guessing one value for all (rev-vdW-DF2 was 30% off, mostly too low, and misses). Without Au and Ag r²SCAN+rVV10's error is 32%, which would miss. The 31 on bare oxides and graphite were 18% off, which passes (rev-vdW-DF2 was 29% off, and misses). The 20 prefactors of desorption were 1.5 decades off, mostly too high, which only just passes, but is no better than guessing one value for all. The 16 free-energy barriers to a first reaction on metals were 26% off, mostly too low, which misses (rev-vdW-DF2 was 26% off, mostly too low, and misses). The 14 free-energy barriers to a layer's decomposition on metals were 51% off, mostly too high, which misses, and is no better than guessing one value for all (rev-vdW-DF2 was 50% off, and misses). The worst was four times too high, in a perfect layer that left its fragments no free site, and 3 more layers gave no value. The 10 chances that a precursor reacts at a collision were 4.2 decades off, too high in 8, which misses, and is no better than guessing one value for all (rev-vdW-DF2 was 4.0 decades off, too high in 8, and misses). About half of those references are our estimates from the dose that saturates a face, whereas the calculation is for its best site. The 12 chances that H₂ or CH₄ reacts at a collision with a metal were 1.6 decades off, too high in 12, which passes (rev-vdW-DF2 was 1.0 decades off, too high in 10, and passes). The 43 full layers' densities were 27% off, which misses. On metals the outcome was right for 42 of 43 molecules that react on heating, and 18 of 27 that leave whole, which misses. Another 5 of its slowest cases hadn't ended. No rate was checked for a precursor of Mo, Ru or Hf, on a native oxide, or for any precursor on a layer. The SiO₂ slab isn't in its lowest form. The values here count from the slab as it was prepared, unless they say otherwise.", "definitions": "Energies are electronic ones, in eV, with no zero-point term. A binding energy, a top and a reaction energy count from the surface and the molecule apart, and are negative where they lie lower. A reaction's top is its highest saddle, or what stands in for one, and its products may lie higher still. Its barrier is that top above the whole molecule's bound state, as it's given. No barrier was searched between that state and the gas or a path's start, so the desorption barrier is taken as the binding's size. A reaction's values are those of the site where its path was followed, and its product may lie lower at another. A table of the fastest reaction's rates takes each method's own fastest at each temperature. But on a layer each reaction's way in from the gas was followed too, and gives the top where it's the harder step. A layer's loss counts from the intact layer, with any co-reactant apart. It's that of one of the better-held molecules, so a weaker one may go sooner, and the last ones later. A method that has no value for it is given r²SCAN+rVV10's in the fates. Those and the uptakes are a freshly dosed layer's, before any co-reactant. A star marks what is bound to the surface, and ·H a molecule or ligand that has taken up a hydrogen.", "rates": {"about": "Rates are by transition-state theory, from each named method's energies on r²SCAN+rVV10's structures, with a value for each temperature. The spread is the range of the methods' logarithms. rev-vdW-DF2 and optB88-vdW are close kin, so their agreement shows little. Gases are ideal, with their translation, rigid rotation, symmetry number and spin. Calculated vibrations are r²SCAN+rVV10's harmonic ones, of the whole molecule and of the surface's light atoms that it engages. A small imaginary one counts as real, and any under 50 cm⁻¹ is raised to that. Estimated vibrations come from a rule of ours, which turns a gas's rigid motions into soft vibrations and is fitted to calculated ones, so their prefactors are only typical ones. On 919 calculated states, most of them outside that fit, it misses the free energy's thermal part by 12% on average (about 13-fold in a rate at 280 °C), and by far more with bulky ligands, so it's shifted to match a like calculated state where there is one. For a bulky precursor that is bonded or reacting on an insulator's layer, that shift instead comes from fits of ours to how tightly its structure is held, made on about 4,000 calculated states. With each face left out in turn, they miss those states' thermal part by 5% on average (about threefold in a rate at 250 °C). They're less sure in the most crowded states, and at a top that is no saddle. Every site is taken to cover 0.2 nm², to match the calculated one, to ignore its neighbours and to trap each molecule that strikes it while it's empty. Desorption follows from that by detailed balance. “At once” marks a constant over kT/h, about 10¹³ s⁻¹, where this theory fails and no spread is given. A reaction's rate is how fast an unreacted site is converted for good, if that were its only reaction. A product can fall back until its by-product leaves, or until a further step uses it up, which is assumed to take a second. Only the time that a site spends unreacted is counted, so a rate can exceed that step's. A reaction with no barrier, whose product lies below the bound molecule, is taken straight from the gas, with no wait as that molecule, so its rate is an upper limit. A layer's group that leaves as a molecule counts as lost only once it's in the gas. The rate includes the wait for a molecule, so it can't exceed the collisions, and methods that all reach that limit may still differ on the barrier. Tunnelling, other conformers and a weakly bound molecule's free gliding are left out, so the spread isn't the whole error. These are single steps on an ideal face, and not rates of growth.", "celsius": [150, 250, 350], "pressures_Pa": {"precursor": 10, "inhibitor": 100, "co-reactant": 100}}, "surfaces": {"oxidised W": {"is": "amorphous WO₃ with 4.1 OH per nm² (a model of tungsten's native oxide)", "note": "This is one patch of 1.5 nm² of one glass, whose sites differ from each other and from other patches'. All of its W is W(VI), where a real native oxide has lower oxides and the metal beneath it, which can take or give electrons.", "slab's_band_edges_from_the_vacuum_eV": {"r²SCAN+rVV10": {"highest_filled": -8.19, "lowest_empty": -5.36}, "HSE06-D3(BJ)": {"highest_filled": -8.97, "lowest_empty": -5.14}}}, "SiO₂": {"is": "amorphous SiO₂ with 4.1 OH per nm²", "note": "This is one patch of 1.5 nm² of one glass, whose sites differ from each other and from other patches'. It has strained small rings, and hollows about 5 Å deep.", "its_form_here": "These are the values of another form of the surface, 0.02 eV below the prepared one in r²SCAN+rVV10, to which it relaxed once a molecule was taken off.", "slab's_band_edges_from_the_vacuum_eV": {"r²SCAN+rVV10": {"highest_filled": -7.92, "lowest_empty": -1.73}, "HSE06-D3(BJ)": {"highest_filled": -8.86, "lowest_empty": -1.55}}}}, "precursor_on_the_clean_surfaces": {"oxidised W": {"doubts": ["Some of these results are doubtful; see the notes after them."], "whole_molecule": {"held_by": "1 hydrogen bond between its O and the face's H", "shortest_distances_Å": {"its O to the face's H": 2.15}, "bader_charge_of_the_bound_molecule_e": 0.05, "binding_energy_eV": {"r²SCAN+rVV10": -0.72, "rev-vdW-DF2": -0.59, "optB88-vdW": -0.84, "HSE06-D3(BJ)": -0.64, "ωB97M-V": -0.74, "spread": "0.25 eV (35%)"}, "vibrations": "calculated", "desorption": {"log10_prefactor_per_second_at_250_C": 17.1, "log10_rate_constant_per_second": {"r²SCAN+rVV10": [9.9, 11.3, 12.2], "rev-vdW-DF2": [11.5, 12.6, "at once"], "optB88-vdW": [8.4, 10.1], "HSE06-D3(BJ)": [10.9, 12.9], "ωB97M-V": [9.7, 11.1]}}}, "fastest_reaction_by_r²SCAN+rVV10_at_250_C": {"equation": "O–H* + Ru(tmm)(CO)₃ → O–Ru(CO)₃(tmm·H)*", "doubts": ["Some of these results are doubtful; see the notes after them."], "sort": "addition of the face's O–H to its tmm ligand and its Ru", "lengths_at_its_top_Å": {"O–H, parting": 1.41, "H–C, forming": 1.31, "Ru–O, forming": 3.24}, "bader_charge_of_the_gas's_atoms_at_its_end_e": 0.78, "reaction_energy_eV": {"r²SCAN+rVV10": -1.37, "rev-vdW-DF2": -1.12, "optB88-vdW": -1.42, "HSE06-D3(BJ)": -1.3, "ωB97M-V": -1.49, "spread": "0.37 eV (27%)"}, "vibrations": "calculated", "log10_prefactor_per_second_at_250_C": 12.6, "notes_on_the_results": {"doubts": ["Its reaction energy is that of a lower form of the product, to which no way was calculated."]}}, "other_reactions": [{"equation": "Ru(tmm)(CO)₃ → Ru(tmm)(CO)₂* + CO", "r²SCAN+rVV10": {"reaction_energy_with_the_by_product_in_the_gas_eV": 0.75}}, {"equation": "Ru(tmm)(CO)₃ → C₇H₅O₃Ru* + H*, by C–H scission", "r²SCAN+rVV10": {"reaction_energy_eV": 0.73}, "notes_on_the_results": {"doubts": ["At 250 °C its product mostly falls back."]}}], "notes_on_the_results": {"doubts": ["D3's coefficients for W switch near these structures, by a step of about 0.13 eV for each such atom, so HSE06-D3(BJ)'s values are less sure."]}}, "SiO₂": {"cell": "1.45 nm², 101 atoms before the gas, 1×1 k-points and 540 eV", "whole_molecule": {"held_by": "1 hydrogen bond between its O and the face's H", "shortest_distances_Å": {"its O to the face's H": 2.04}, "bader_charge_of_the_bound_molecule_e": 0.04, "binding_energy_eV": {"r²SCAN+rVV10": -0.86, "rev-vdW-DF2": -0.73, "optB88-vdW": -1.06, "HSE06-D3(BJ)": -0.93, "ωB97M-V": -0.89, "spread": "0.33 eV (38%)"}, "vibrations": "calculated", "desorption": {"log10_prefactor_per_second_at_250_C": 17.6, "log10_rate_constant_per_second": {"r²SCAN+rVV10": [8.8, 10.5, 11.6], "rev-vdW-DF2": [10.3, 11.7, 12.7], "optB88-vdW": [6.3, 8.5, 9.9], "HSE06-D3(BJ)": [7.9, 9.8, 11.0], "ωB97M-V": [8.4, 10.2, 11.4], "spread": [4.0, 3.2, 2.8]}}}, "fastest_reaction_by_r²SCAN+rVV10_at_250_C": {"equation": "O–H* + Ru(tmm)(CO)₃ → O–Ru(CO)₃(tmm·H)*", "doubts": ["Some of these results are doubtful; see the notes after them."], "sort": "addition of the face's O–H to its tmm ligand and its Ru", "lengths_at_its_top_Å": {"O–H, parting": 1.51, "H–C, forming": 1.3, "Ru–O, forming": 3.41}, "bader_charge_of_the_gas's_atoms_at_its_end_e": 0.73, "reaction_energy_eV": {"r²SCAN+rVV10": -1.23, "rev-vdW-DF2": -1.05, "optB88-vdW": -1.39, "HSE06-D3(BJ)": -1.19, "ωB97M-V": -1.33, "spread": "0.34 eV (28%)"}, "vibrations": "calculated", "log10_prefactor_per_second_at_250_C": 12.0, "notes_on_the_results": {"doubts": ["By r²SCAN+rVV10 at 250 °C its product mostly falls back, so its rate rests on the assumed further step, and would be higher if that is quicker.", "Its reaction energy is that of a lower form of the product, to which no way was calculated."]}}, "other_reactions": [{"equation": "Ru(tmm)(CO)₃ → Ru(tmm)(CO)₂* + CO", "doubts": ["Some of these results are doubtful; see the notes after them."], "r²SCAN+rVV10": {"reaction_energy_with_the_by_product_in_the_gas_eV": 0.93}, "notes_on_the_results": {"doubts": ["Its saddle is very loose, or another motion's."]}}]}}, "inhibitor_on_the_clean_surfaces": {"oxidised W": {"doubts": ["Some of these results are doubtful; see the notes after them."], "whole_molecule": {"held_by": "1 bond between its N and the face's W", "shortest_distances_Å": {"its N to the face's W": 2.44}, "its_most_stretched_bond": "Si–N, by 6%", "bader_charge_of_the_bound_molecule_e": 0.18, "binding_energy_eV": {"r²SCAN+rVV10": -0.9, "rev-vdW-DF2": -0.72, "optB88-vdW": -1.01, "HSE06-D3(BJ)": -0.64, "ωB97M-V": -0.9, "spread": "0.37 eV (41%)"}, "vibrations": "calculated", "desorption": {"log10_prefactor_per_second_at_250_C": 19.6, "log10_rate_constant_per_second": {"r²SCAN+rVV10": [10.7, 12.4, "at once"], "rev-vdW-DF2": [12.9, "at once", "at once"], "optB88-vdW": [9.4, 11.4, 12.7], "HSE06-D3(BJ)": ["at once", "at once", "at once"], "ωB97M-V": [10.7, 12.4, "at once"]}}}, "fastest_reaction_by_r²SCAN+rVV10_at_250_C": {"equation": "O–H* + SiMe₃(NMe₂) → O–SiMe₃* + HNMe₂", "doubts": ["Some of these results are doubtful; see the notes after them."], "sort": "exchange of its NMe₂ with the face's O–H", "vibrations": "calculated and estimated", "notes_on_the_results": {"doubts": ["Its energy rises all the way to its products, with no transition state.", "Another proposed path, which might be lower, came to nothing in DFT."]}}, "other_reactions": [{"equation": "SiMe₃(NMe₂) → SiC₅H₁₅N(H)*, with what it took from the face in brackets", "r²SCAN+rVV10": {"reaction_energy_eV": -1.69}, "notes_on_the_results": {"doubts": ["No barrier was found.", "At 250 °C its product mostly falls back."]}}, {"equation": "SiMe₃(NMe₂) → SiMe₃* + NMe₂*", "doubts": ["Some of these results are doubtful; see the notes after them."], "r²SCAN+rVV10": {"reaction_energy_eV": -1.22}, "notes_on_the_results": {"doubts": ["At 250 °C its product mostly falls back.", "Its reaction energy is that of a lower form of the product, to which no way was calculated."]}}], "notes_on_the_results": {"doubts": ["D3's coefficients for W switch near these structures, by a step of about 0.13 eV for each such atom, so HSE06-D3(BJ)'s values are less sure."]}}, "SiO₂": {"cell": "1.45 nm², 101 atoms before the gas, 1×1 k-points and 540 eV", "whole_molecule": {"held_by": "1 hydrogen bond between its N and the face's H", "shortest_distances_Å": {"its N to the face's H": 1.61}, "its_most_stretched_bond": "Si–N, by 3%", "bader_charge_of_the_bound_molecule_e": 0.12, "binding_energy_eV": {"r²SCAN+rVV10": -1.08, "rev-vdW-DF2": -1.06, "optB88-vdW": -1.3, "HSE06-D3(BJ)": -1.18, "ωB97M-V": -1.06, "spread": "0.24 eV (22%)"}, "vibrations": "calculated", "desorption": {"log10_prefactor_per_second_at_250_C": 18.4, "log10_rate_constant_per_second": {"r²SCAN+rVV10": [6.5, 8.8, 10.3], "rev-vdW-DF2": [6.8, 9.0, 10.5], "optB88-vdW": [4.0, 6.7, 8.6], "HSE06-D3(BJ)": [5.4, 7.9, 9.6], "ωB97M-V": [6.9, 9.1, 10.6], "spread": [2.9, 2.4, 2.0]}}}, "fastest_reaction_by_r²SCAN+rVV10_at_250_C": {"equation": "O–H* + SiMe₃(NMe₂) → O–SiMe₃* + HNMe₂", "doubts": ["Some of these results are doubtful; see the notes after them."], "sort": "exchange of its NMe₂ with the face's O–H", "lengths_at_its_top_Å": {"O–H, parting": 2.16, "H–N, forming": 1.02, "Si–O, forming": 1.93}, "vibrations": "calculated", "notes_on_the_results": {"doubts": ["An approximate top stands in for its transition state, so its rate is rough.", "Its top is a saddle that a separate search of ours found, and wasn't converged again here."]}}}}, "inhibitor_layers": {"oxidised W": {"form": "a layer of SiC₃H₉ from SiMe₃(NMe₂), held by Si–O bonds, in place of some of the face's H (SiMe₃(NMe₂) + H* → SiC₃H₉* + C₂H₇N)", "doubts": ["Some of these results are doubtful; see the notes after them."], "molecules_in_the_cell": 4, "molecules_per_nm2": 2.7, "bonds_to_the_face": {"Si–O": {"for_each_molecule": 1.0, "mean_Å": 1.69}}, "share_of_the_face_hidden_from_above": 0.82, "widest_opening_from_above_Å": 2.3, "widest_opening_with_one_missing_Å": 5.0, "face's_protons_left_in_the_cell": {"O–H": 2}, "energy_of_adding_the_first_eV": {"r²SCAN+rVV10": -1.21, "rev-vdW-DF2": -1.14, "optB88-vdW": -1.3, "HSE06-D3(BJ)": -1.36, "ωB97M-V": -1.24, "spread": "0.22 eV (18%)"}, "loss_by_heat": {"equation": "C₃H₉OSi* + H* → C₃H₁₀OSi", "doubts": ["Some of these results are doubtful; see the notes after them."], "reaction_energy_with_the_by_product_in_the_gas_eV": {"r²SCAN+rVV10": 2.82, "rev-vdW-DF2": 2.44, "optB88-vdW": 2.75, "HSE06-D3(BJ)": 2.72, "ωB97M-V": 2.91, "spread": "0.47 eV (17%)"}, "vibrations": "calculated", "log10_rate_per_molecule_per_second": {"r²SCAN+rVV10": [-13.0, -6.8, -2.6], "rev-vdW-DF2": [-8.5, -3.2, 0.4], "optB88-vdW": [-12.2, -6.2], "HSE06-D3(BJ)": [-5.9, -1.8], "ωB97M-V": [-14.1, -7.7]}, "notes_on_the_results": {"doubts": ["Its energy rises all the way to its products, with no transition state.", "D3's coefficients for W switch near these structures, by a step of about 0.13 eV for each such atom, so HSE06-D3(BJ)'s values are less sure.", "The step C₃H₉OSi* + H* → C₃H₁₀OSi uses up a cell's 2 remaining acidic H, so by itself it can take at most 2 of its 4 molecules, and only thins the layer.", "The layer is crowded, in that its weakest molecule gains 0.7 eV less than a lone one in r²SCAN+rVV10. Any one molecule's loss can relieve that, so a fast loss may only thin the layer."]}}, "loss_by_H₂": {"equation": "C₃H₉Si* + H₂ → C₃H₁₀Si + H*", "doubts": ["Some of these results are doubtful; see the notes after them."], "reaction_energy_with_the_by_product_in_the_gas_eV": {"r²SCAN+rVV10": 1.56, "rev-vdW-DF2": 1.42, "optB88-vdW": 1.7, "HSE06-D3(BJ)": 1.56, "ωB97M-V": 1.66, "spread": "0.28 eV (18%)"}, "vibrations": "calculated", "log10_rate_per_molecule_per_second": {"r²SCAN+rVV10": [-23.4, -18.2, -14.6], "rev-vdW-DF2": [-22.4, -17.3, -13.9], "optB88-vdW": [-22.8, -17.7, -14.2], "HSE06-D3(BJ)": [-23.2, -17.9, -14.4], "ωB97M-V": [-23.4, -18.1, -14.6], "spread": [1.0, 0.9, 0.7]}, "notes_on_the_results": {"doubts": ["A stretch of its way has no located saddle, and a higher one may lie there.", "D3's coefficients for W switch near these structures, by a step of about 0.13 eV for each such atom, so HSE06-D3(BJ)'s values are less sure.", "The layer is crowded, in that its weakest molecule gains 0.7 eV less than a lone one in r²SCAN+rVV10. Any one molecule's loss can relieve that, so a fast loss may only thin the layer."]}}, "notes_on_the_results": {"doubts": ["Its first molecule's energy is -1.21 eV in r²SCAN+rVV10, where the separate calculation of its reactions on the clean face gave -0.72, at another site or in another pose or cell.", "D3's coefficients for W switch near these structures, by a step of about 0.13 eV for each such atom, so HSE06-D3(BJ)'s values are less sure."]}}, "SiO₂": {"form": "a layer of SiC₃H₉ from SiMe₃(NMe₂), held by Si–O bonds, in place of some of the face's H (SiMe₃(NMe₂) + H* → SiC₃H₉* + C₂H₇N)", "molecules_in_the_cell": 4, "molecules_per_nm2": 2.8, "height_Å": 3.1, "bonds_to_the_face": {"Si–O": {"for_each_molecule": 1.0, "mean_Å": 1.67}}, "share_of_the_face_hidden_from_above": 0.79, "widest_opening_from_above_Å": 3.2, "widest_opening_with_one_missing_Å": 5.1, "face's_protons_left_in_the_cell": {"O–H": 2}, "energy_of_adding_the_first_eV": {"r²SCAN+rVV10": -1.06, "rev-vdW-DF2": -0.97, "optB88-vdW": -1.11, "HSE06-D3(BJ)": -1.12, "ωB97M-V": -1.06, "spread": "0.15 eV (14%)"}, "loss_by_heat": {"equation": "C₃H₉OSi* + H* → C₃H₁₀OSi", "doubts": ["Some of these results are doubtful; see the notes after them."], "reaction_energy_with_the_by_product_in_the_gas_eV": {"r²SCAN+rVV10": 2.16, "rev-vdW-DF2": 1.95, "optB88-vdW": 2.21, "HSE06-D3(BJ)": 2.31, "ωB97M-V": 2.17, "spread": "0.36 eV (17%)"}, "vibrations": "calculated and estimated", "log10_rate_per_molecule_per_second": {"r²SCAN+rVV10": [-5.6, 1.1], "rev-vdW-DF2": [-0.4, 1.9], "optB88-vdW": [-6.0, -1.5, 1.2], "HSE06-D3(BJ)": [-7.2, -2.5, 0.2], "ωB97M-V": [-5.7, -1.7, 0.8]}, "notes_on_the_results": {"doubts": ["Its top has no imaginary vibration among the atoms that were moved, so it's very flat, or needs more of the face to move.", "A path with a saddle 0.28 eV lower was passed over, for its poorer product or its other stages.", "The step C₃H₉OSi* + H* → C₃H₁₀OSi uses up a cell's 2 remaining acidic H, so by itself it can take at most 2 of its 4 molecules, and only thins the layer.", "The layer is crowded, in that its weakest molecule gains 0.4 eV less than a lone one in r²SCAN+rVV10. Any one molecule's loss can relieve that, so a fast loss may only thin the layer."]}}, "loss_by_H₂": {"equation": "C₃H₉Si* + H₂ → C₃H₁₀Si + H*", "doubts": ["Some of these results are doubtful; see the notes after them."], "reaction_energy_with_the_by_product_in_the_gas_eV": {"rev-vdW-DF2": 1.13, "HSE06-D3(BJ)": 1.21, "ωB97M-V": 1.29}, "vibrations": "calculated", "log10_rate_per_molecule_per_second": {"rev-vdW-DF2": [-24.9, -19.4, -15.7], "optB88-vdW": [-25.6, -20.0, -16.1], "HSE06-D3(BJ)": [-25.7, -16.2], "ωB97M-V": [-27.4, -21.4, -17.4]}, "notes_on_the_results": {"doubts": ["The layer is crowded, in that its weakest molecule gains 0.4 eV less than a lone one in r²SCAN+rVV10. Any one molecule's loss can relieve that, so a fast loss may only thin the layer."]}}}}, "precursor_on_a_full_layer": {"oxidised W": {"doubts": ["Some of these results are doubtful; see the notes after them."], "not_searched": ["No attack on the inhibitor was searched, since none of the usual sorts suits it and this precursor.", "The clean face's reaction Ru(tmm)(CO)₃ → C₇H₅O₃Ru* + H*, by C–H scission wasn't searched here.", "The products of loss of its CO to the gas didn't keep their bonds as DFT relaxed them."], "whole_molecule": {"held_by": "no bond or hydrogen bond, going by distances", "shortest_distances_Å": {"its H to an inhibitor's H": 2.3}, "bader_charge_of_the_bound_molecule_e": 0.0, "binding_energy_eV": {"r²SCAN+rVV10": -0.48, "rev-vdW-DF2": -0.42, "optB88-vdW": -0.63, "HSE06-D3(BJ)": -0.51, "ωB97M-V": -0.51, "spread": "0.21 eV (44%)"}, "vibrations": "estimated", "desorption": {"log10_rate_constant_per_second": {"r²SCAN+rVV10": ["at once", "at once", "at once"], "rev-vdW-DF2": ["at once", "at once", "at once"], "optB88-vdW": [11.4, 12.6, "at once"], "HSE06-D3(BJ)": [12.8, "at once", "at once"], "ωB97M-V": [12.8, "at once", "at once"]}}}, "fastest_reaction_by_r²SCAN+rVV10_at_250_C": {"equation": "O–H* + Ru(tmm)(CO)₃ → O–Ru(CO)₃(tmm·H)*", "doubts": ["Its way in between the inhibitors wasn't followed all the way from the gas, and may have a higher point.", "Some of these results are doubtful; see the notes after them."], "sort": "addition of the face's O–H to its tmm ligand and its Ru", "lengths_at_its_top_Å": {"O–H, parting": 2.49, "H–C, forming": 1.09, "Ru–O, forming": 2.62}, "reaction_energy_eV": {"r²SCAN+rVV10": 2.14, "rev-vdW-DF2": 2.48, "optB88-vdW": 2.11, "HSE06-D3(BJ)": 2.45, "ωB97M-V": 1.98, "spread": "0.50 eV (23%)"}, "vibrations": "estimated", "log10_prefactor_per_second_at_250_C": 11.5, "notes_on_the_results": {"doubts": ["By r²SCAN+rVV10 at 250 °C its product mostly falls back, so its rate rests on the assumed further step, and would be higher if that is quicker."]}}, "notes_on_the_results": {"doubts": ["D3's coefficients for W switch near these structures, by a step of about 0.13 eV for each such atom, so HSE06-D3(BJ)'s values are less sure."]}}, "SiO₂": {"note": "These take the layer as given, though r²SCAN+rVV10 doesn't show it to stay at 350 °C.", "cell": "1.45 nm², with 149 atoms in the slab and its layer, 1×1 k-points and a cutoff of 540 eV", "not_searched": ["No attack on the inhibitor was searched, since none of the usual sorts suits it and this precursor."], "whole_molecule": {"held_by": "no bond or hydrogen bond, going by distances", "shortest_distances_Å": {"its O to the face's Si": 3.42}, "height_of_its_Ru_above_the_undisturbed_layer's_highest_heavy_atom_Å": 1.5, "bader_charge_of_the_bound_molecule_e": -0.02, "binding_energy_eV": {"r²SCAN+rVV10": -0.53, "rev-vdW-DF2": -0.45, "optB88-vdW": -0.72, "HSE06-D3(BJ)": -0.57, "ωB97M-V": -0.59, "spread": "0.27 eV (51%)"}, "vibrations": "estimated", "desorption": {"log10_rate_constant_per_second": {"r²SCAN+rVV10": [12.6, "at once", "at once"], "rev-vdW-DF2": ["at once", "at once", "at once"], "optB88-vdW": [10.3, 11.7, 12.6], "HSE06-D3(BJ)": ["at once", "at once"], "ωB97M-V": [12.9, "at once"]}}}, "other_reactions": [{"equation": "O–H* + Ru(tmm)(CO)₃ → O–Ru(CO)₃(tmm·H)*", "doubts": ["Some of these results are doubtful; see the notes after them."], "r²SCAN+rVV10": {"reaction_energy_eV": 1.49}, "notes_on_the_results": {"doubts": ["At 250 °C its product mostly falls back.", "Its saddle wasn't followed down to the reactants and the products."]}}]}}, "precursor_on_a_layer_with_one_molecule_missing": {"SiO₂": {"note": "These take the layer as given, though r²SCAN+rVV10 doesn't show it to stay at 350 °C.", "cell": "1.45 nm², with 137 atoms in the slab and its layer, 1×1 k-points and a cutoff of 540 eV", "not_searched": ["No attack on the inhibitor was searched, since none of the usual sorts suits it and this precursor."], "whole_molecule": {"held_by": "no bond or hydrogen bond, going by distances", "shortest_distances_Å": {"its H to the face's Si": 3.04}, "height_of_its_Ru_above_the_undisturbed_layer's_highest_heavy_atom_Å": 0.5, "bader_charge_of_the_bound_molecule_e": -0.01, "binding_energy_eV": {"r²SCAN+rVV10": -0.66, "rev-vdW-DF2": -0.52, "optB88-vdW": -0.85, "HSE06-D3(BJ)": -0.64, "ωB97M-V": -0.72, "spread": "0.33 eV (50%)"}, "vibrations": "estimated", "desorption": {"log10_prefactor_per_second_at_250_C": 17.6, "log10_rate_constant_per_second": {"r²SCAN+rVV10": [11.0, 12.3, "at once"], "rev-vdW-DF2": [12.6, "at once", "at once"], "optB88-vdW": [8.8, 10.5, 11.6], "HSE06-D3(BJ)": [12.4, "at once"], "ωB97M-V": [10.4, 12.7]}}}, "fastest_reaction_by_r²SCAN+rVV10_at_250_C": {"equation": "O–H* + Ru(tmm)(CO)₃ → O–Ru(CO)₃(tmm·H)*", "doubts": ["Some of these results are doubtful; see the notes after them."], "sort": "addition of the face's O–H to its tmm ligand and its Ru", "lengths_at_its_top_Å": {"O–H, parting": 1.6, "H–C, forming": 1.22, "Ru–O, forming": 3.1}, "reaction_energy_eV": {"rev-vdW-DF2": 0.03, "optB88-vdW": -0.38, "HSE06-D3(BJ)": -0.05, "ωB97M-V": -0.35}, "vibrations": "estimated", "log10_prefactor_per_second_at_250_C": 12.5, "notes_on_the_results": {"doubts": ["By r²SCAN+rVV10 at 250 °C its product mostly falls back, so its rate rests on the assumed further step, and would be higher if that is quicker."]}}, "other_reactions": [{"equation": "Ru(tmm)(CO)₃ → Ru(tmm)(CO)₂* + CO", "r²SCAN+rVV10": {"reaction_energy_with_the_by_product_in_the_gas_eV": 1.1}}]}}, "comparison": {"about": "These are calculated steps on ideal slabs, and no forecast of whether or where a film grows, even where the methods agree. A rule that we built on such steps called 22 of 50 published cases of selective deposition rightly (44%), where always saying “no selectivity” gets 25. What follows comes from the same states as the rates above. The precursor's uptake is how often an empty site gains it for at least a second. Where the bound molecule stays that long, every collision is assumed to count, less any that a calculated saddle before that state turns back. Otherwise it's the collisions times the chance of its likeliest reaction that leaves its central atom there. It has a range where a product can fall back or carry that atom off, or where the whole molecule, if it ignored its neighbours, would fill most sites but leaves within a second, as the further step that uses that state up takes a second or no time. Where r²SCAN+rVV10 has a by-product leave within that second, its calculated exit is the further step, and gives no range. By our own criterion the inhibitor stays where a lone molecule takes the layer's form within 100 s at 100 Pa, and then can't return to the gas within a second. A form that loses an H to a metal, or an acidic one to a bare metallic nitride's N or a metal's adsorbed O (whose hop to the metal is assumed), stays instead unless it's over 0.2 eV uphill in free energy, with that H adsorbed or gone as H₂ at 0.1 Pa, and always where we lack the H's energy. The layer is then taken to be complete, unless heat removes one of its molecules, or takes one over the top of a scission on a metal (other than a β hydrogen's), within a second, which may only thin it, and the precursor then has no rate. Nor has it where a form that wouldn't last crosses such a top, or loses one of two fragments other than H, sooner than it returns to the gas. Otherwise, where no form stays the surface is taken to be clean, though a few molecules may still break there, and where only another form does, whose layer wasn't calculated, the precursor has no rate. A layer is full by our own cut-off on what a further molecule gains, and a missing molecule's site is as it was before the inhibitor came. Further bonds, cross-links and reactions of a molecule's leftover ligands are left out, and only a few sorts of loss were searched. A form that has given off a by-product is assumed not to return, though on a hydroxylated oxide it might, by taking a neighbouring OH's proton.", "the_inhibitor's_fate": {"oxidised W": {"r²SCAN+rVV10": ["stays", "stays", "stays"], "rev-vdW-DF2": ["stays", "stays", "is thinned by heat"], "optB88-vdW": ["stays", "stays", "stays"], "HSE06-D3(BJ)": ["stays", "stays", "stays"], "ωB97M-V": ["stays", "stays", "stays"]}, "SiO₂": {"r²SCAN+rVV10": ["stays", "stays", "is thinned by heat"], "rev-vdW-DF2": ["stays", "stays", "is thinned by heat"], "optB88-vdW": ["stays", "stays", "is thinned by heat"], "HSE06-D3(BJ)": ["stays", "stays", "is thinned by heat"], "ωB97M-V": ["stays", "stays", "is thinned by heat"]}}, "log10_of_the_precursor's_uptake_on_oxidised W_over_that_on_SiO₂": {"without the inhibitor": {"r²SCAN+rVV10": [0.4, 1.2, "-0.9 to 3.2"], "rev-vdW-DF2": [-0.3, "-0.7 to 1.1", "-2.4 to 3.6"], "optB88-vdW": [-1.6, "-1.3 to 0.4", "-2.7 to 2.7"], "HSE06-D3(BJ)": [0.3, "0.0 to 1.5", "-1.9 to 3.9"], "ωB97M-V": [0.4, 0.9, "-0.3 to 1.8"], "spread": [2.0, 2.5, 2.4]}}, "at_250_C": {"the inhibitor": "By r²SCAN+rVV10, on oxidised W the inhibitor stays, and on SiO₂ it stays. On SiO₂ the inhibitor's own barrier is rough, as its top is no saddle. On SiO₂ heat removes a better-held molecule of the layer in very roughly 10^1 s (C₃H₉OSi* + H* → C₃H₁₀OSi, +2.2 eV), but that uses up the acidic H, and so only thins it. What that leaves can differ from the calculated gap. On SiO₂ one more molecule would still lower the free energy, by about 0.5 eV. On SiO₂ our full layer is denser than most measured trimethylsilyl layers on silica, so a real one may block far less.", "without the inhibitor": "By r²SCAN+rVV10, on oxidised W the precursor is taken up by reacting (O–H* + Ru(tmm)(CO)₃ → O–Ru(CO)₃(tmm·H)*), at about 10^-3 s⁻¹. On SiO₂ the precursor is taken up by reacting (O–H* + Ru(tmm)(CO)₃ → O–Ru(CO)₃(tmm·H)*), at about 10^-4 s⁻¹. Its calculated uptake is at least tenfold faster on oxidised W by r²SCAN+rVV10, but left undecided between the two by rev-vdW-DF2, optB88-vdW and HSE06-D3(BJ), but within tenfold on the two by ωB97M-V."}}}